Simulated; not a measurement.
{"formula": "NaRhO2", "space_group": "R-3m", "property": "lattice thermal conductivity", "of": {"temperature_K": 300}, "method": {"name": "the phonons' Boltzmann equation with three-phonon, four-phonon and isotope scattering, and wave-like tunnelling between branches, on forces from r²SCAN", "program": "The DFT code, phono3py 4.13 and FourPhonon 1.3, with our own scripts for the force constants", "known_error": "In our test of r²SCAN near 300 K on 44 crystals that are bonded in three dimensions, it lay typically 13% above single crystals' measured values and 50% above polycrystals', and one in ten was off by a factor of 2."}, "notes": ["The conductivity is a mean over directions, for the perfect lattice as it is at 0 K, whether or not that survives to this temperature.", "The force constants were fitted to the forces in 108 randomly displaced supercells, with Born charges found by perturbation theory with r²SCAN.", "The strongest bonds set the cubic forces' share, which says little of a loosely held atom.", "The carriers' medians are weighted by the heat that each mode carries, and that of the free path needn't be the product of the other two. These medians follow whichever modes still carry the heat, so more scattering can raise them.", "The carriers' speed along a direction is only its part that way, and the figures that name no direction are of the mean.", "Branches are counted from the lowest at each wavevector.", "The phonons' mesh has 3,249 wavevectors, and a listed mode's share of the heat is that of all its equivalent wavevectors together. The modes nearest Γ also stand for the longer waves that the mesh misses, so their shares, and those of the lowest frequencies, depend on the mesh.", "The grains' walls are taken to scatter every phonon. The values by axis within one grain include tunnelling.", "The crystal is taken as perfectly ordered, and any mixing of its elements on one kind of site, as in a solid solution, would usually lower the conductivity, and greatly if their masses differ widely.", "Wavevectors q are in the reciprocal axes of the conventional cell.", "The remaining notes are on the crystal's structure and ground state.", "In our tests on compounds of Rh, Ir, Pd, Pt or Au with oxygen or a halogen, the gap in r²SCAN was typically 30 to 50% narrower than HSE06's, which may itself be too wide."], "structure": {"cell": {"a": 3.116, "c": 15.318}, "sites": [["Na", "3a", 0, 0, 0], ["Rh", "3b", 0, 0, 0.5], ["O", "6c", 0, 0, 0.2337]], "relaxed_in": "r²SCAN", "starting_structure": "a measured one from the Crystallography Open Database"}, "values": {"conductivity_W_per_m_K": 39, "conductivity_by_axis_W_per_m_K": {"a": 54, "b": 54, "c": 9.2}, "isotopically_pure_conductivity_W_per_m_K": 39, "conductivity_in_100_nm_grains_W_per_m_K": 24, "conductivity_by_axis_within_one_100_nm_grain_W_per_m_K": {"a": 33, "b": 33, "c": 4.6}, "frequency_below_which_heat_is_carried_in_100_nm_grains_cm-1": {"50%": 147, "90%": 248}, "percent_of_heat_by_the_lowest_three_branches_in_100_nm_grains": 84, "lattice_thermal_diffusivity_mm2_per_s": 13, "isochoric_heat_capacity_MJ_per_m3_K": 3.0, "heat_carriers": {"median_free_path_nm": 72, "median_speed_km_per_s": 3.8, "median_lifetime_ps": 18, "percent_of_heat_capacity_that_carries_half_the_heat": 4.3}, "heat_carriers_along_the_best_direction": {"median_speed_km_per_s": 3.2, "median_lifetime_ps": 18, "percent_of_heat_capacity_that_carries_half_the_heat": 2.6}, "heat_carriers_along_the_worst_direction": {"median_speed_km_per_s": 2.2, "median_lifetime_ps": 25, "percent_of_heat_capacity_that_carries_half_the_heat": 0.5}, "frequency_below_which_heat_is_carried_cm-1": {"50%": 135, "90%": 204}, "percent_of_heat_by_frequency_cm-1": {"0 to 50": 6, "50 to 100": 14, "100 to 150": 40, "150 to 200": 29, "200 to 250": 5, "250 to 300": 3, "over 300": 4}, "percent_of_heat_by_branch": {"1": 36, "2": 28, "3": 26, "4": 3, "5": 2, "6": 3, "7 to 12": 2}, "modes_that_carry_the_most_heat": [{"branch": 3, "at": "q = (2/19, 1/19, 0)", "equivalent_wavevectors": 12, "frequency_cm-1": 118, "speed_km_per_s": 7.0, "lifetime_ps": 30, "percent_of_heat": 1.5}, {"branch": 2, "at": "q = (1/19, 0, 1/3)", "equivalent_wavevectors": 6, "frequency_cm-1": 33, "speed_km_per_s": 3.5, "lifetime_ps": 160, "percent_of_heat": 1.5}, {"branch": 3, "at": "q = (1/19, 2/19, 1/3)", "equivalent_wavevectors": 12, "frequency_cm-1": 120, "speed_km_per_s": 6.7, "lifetime_ps": 29, "percent_of_heat": 1.3}, {"branch": 3, "at": "q = (1/19, 0, 0)", "equivalent_wavevectors": 6, "frequency_cm-1": 44, "speed_km_per_s": 6.9, "lifetime_ps": 33, "percent_of_heat": 1.2}, {"branch": 3, "at": "q = (0, 2/19, 1/3)", "equivalent_wavevectors": 6, "frequency_cm-1": 91, "speed_km_per_s": 6.4, "lifetime_ps": 38, "percent_of_heat": 0.9}, {"branch": 2, "at": "q = (2/19, 0, 1/3)", "equivalent_wavevectors": 6, "frequency_cm-1": 54, "speed_km_per_s": 3.9, "lifetime_ps": 100, "percent_of_heat": 0.9}, {"branch": 3, "at": "q = (2/19, 1/19, 1/3)", "equivalent_wavevectors": 12, "frequency_cm-1": 123, "speed_km_per_s": 6.6, "lifetime_ps": 18, "percent_of_heat": 0.8}, {"branch": 3, "at": "q = (0, 3/19, 1/3)", "equivalent_wavevectors": 6, "frequency_cm-1": 134, "speed_km_per_s": 6.7, "lifetime_ps": 31, "percent_of_heat": 0.7}], "heat_capacity_weighted_anharmonic_linewidth_percent_of_frequency": 1.0, "cubic_forces_at_classical_thermal_displacements_percent_of_harmonic": 15, "four_phonon_percent_of_heat_carrying_phonons_scattering": 13, "tunnelling_percent_of_conductivity": 0}, "ground_state": {"method": "r²SCAN", "program": "dft", "energy_above_hull_meV_per_atom": 0, "magnetic_order": "none"}, "notes_on_the_results": {"notes": ["The conductivity would be 18% higher without four-phonon scattering, and 3% lower in the relaxation-time approximation.", "Our own correction for the longest sound waves, which phono3py's mesh samples poorly, gives 3% of the conductivity.", "By the fitted force constants, the lowest optical mode at Γ is 184 cm⁻¹, moving the atoms mostly perpendicular to c, with 85% of its kinetic energy on Na and 15% on Rh; and the lowest mode of the waves that double the cell, at q = (0, 0, 3/2), is 74 cm⁻¹, moving the atoms mostly perpendicular to c, with 80% of its kinetic energy on Rh and 20% on O. A mode can be low because its atoms are heavy, so these shares needn't show which atom is held most loosely.", "A separate calculation of its harmonic spectrum, by frozen waves, found no imaginary mode at its own wavevectors."]}, "run_times": {"this_property": ["Drawing of randomly displaced supercells: 1 s on 4 vCPUs (AMD EPYC).", "r²SCAN single point, 108 runs: from 7 s (16 atoms, 3×3×3 k-mesh) to 20 s (32 atoms, 18 k-points) on 4 vCPUs (AMD EPYC), summing to 22 min.", "r²SCAN single point, 4 runs (32 atoms): from 11 s (48 k-points) to 15 s (60 k-points) on 16 vCPUs (AMD EPYC), summing to 53 s.", "r²SCAN DFPT permittivity and Born charges with their ground state (4 atoms, 432 k-points, further k-points of its own for the field's response): 11 s on 4 vCPUs (AMD EPYC).", "phono3py and FourPhonon, phonon Boltzmann transport with three-phonon scattering and randomly sampled four-phonon processes, after a fit of force constants to given forces (4 atoms, 3,249 three-phonon q-points): 4.5 min on 16 vCPUs (AMD EPYC).", "Together these used 2.9 vCPU-hours."]}}